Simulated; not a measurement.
{"material": "amorphous SiO₂/largely crystalline HfO₂ with an oxide layer of 75% In and 25% V", "family": "dipole layers between amorphous silica and largely crystalline hafnia", "design": {"dopant": "In", "codopant": "V", "share": 25}, "added_cations_1e14_per_cm2": {"In": 5.44, "V": 1.81}, "method": "Learned potentials made this structure. NEP89 quenched the two films, and PET-MAD relaxed them, and then, with every mass set to 25 u, melted the middle of the stack at 5000 K, held it at 3200 K for 4.5 ps, cooled it to 1400 K in 9 ps and then to 100 K, and relaxed it. r²SCAN at 500 eV (PAW, Γ point, dipole correction) then relaxed it for up to 12 steps, towards 0.12 eV/Å. Atoms tagged 0 stayed where the potentials put them, and those tagged 2 moved as one body. The undoped stacks' and crystalline oxides' values were calculated beforehand in the DFT code, with the same PAW files. A threshold shift is the vacuum step of a blank, which is the same stack with a layer of HfO₂, less this stack's.", "check_against_measurements": "This method missed its check: for six elements, differences between mean shifts were 0.32 V off, where 0.25 was allowed and predicting no change gives 0.44. That supports a large change's direction, and not its size. The other quantities are unchecked. No measured shift was compared for In. No measured shift was compared for V.", "limits": "There is no silicon channel, gate metal or fixed charge, and the layer was put at the interface by hand. The potentials have no explicit long-range electrostatics. PET-MAD's energies favour large dipoles more than r²SCAN's do, so it probably exaggerates differences between layers. The slab's free faces can set its gap. The melt's height is fixed by an assumed volume for each oxide, which the added thickness mostly repeats.", "note": "This is one small glass. Its step scatters from glass to glass by 0.6 to 1.2 V, depending on the layer, so only the mean of many is a prediction. A state's shares are as the DFT code divides it among the atoms, and another division would give other shares.", "zero_of_the_shifts": "The blank only adds HfO₂ to HfO₂, which should shift nothing, yet its vacuum step lies 0.26 ± 0.05 V from that of the stack with no layer, for an unknown cause. So the zero of these shifts is unsure by about that much, and those from the blank were mostly more negative than the measured ones. This layer's mean shift is negative from the blank and positive from the stack with no layer, so the calculation doesn't show which way it moves a threshold.", "threshold_shift_of_all_cells_V": {"mean": -0.093, "standard_error": 0.066, "cells": 123, "mean_from_the_stack_with_no_layer": 0.174}, "r2SCAN": {"vacuum_step_hafnia_less_silica_eV": 0.869, "slab_gap_eV": 1.035, "highest_filled_state_shares": {"O": 0.96, "Si": 0.0, "Hf": 0.04, "In": 0.0, "V": 0.0}, "lowest_empty_state_shares": {"O": 0.46, "Si": 0.06, "Hf": 0.0, "In": 0.48, "V": 0.0}, "threshold_shift_V": -2.419, "largest_force_left_eV_per_angstrom": 0.369, "dopants": {"In": {"effective_coordination_number": 3.96, "oxygen_bond_angstrom": 2.082, "share_of_its_oxygens_on_Si": 0.5, "share_of_its_oxygens_on_Hf": 0.35}, "V": {"effective_coordination_number": 4.13, "oxygen_bond_angstrom": 1.762, "share_of_its_oxygens_on_Si": 0.0, "share_of_its_oxygens_on_Hf": 0.6}}, "Si_O_Si_bridges": 40, "oxygens_on_one_Si": 16, "O_O_bonds": 0}, "structure_from_the_learned_potentials": {"cell_angstrom": [10.5, 10.5, 30.0], "elements": "O O Si O O O O O O O Si O O O Si Si O O Si Si O O Si Si O O Si O Si Si O Si Si Si Si Si O Si Si O Si O Si O O O O O Si O O O O O O Si O O O O O O O Si O O Si O O O O O Hf O O Hf O O O O O Hf Hf Hf O Hf O O O O Hf O O O Hf O O Hf Hf O O O O O O O Hf O O O Hf Hf Hf O O O O O O O O Hf O O O Hf Hf Hf O Hf O Hf O O Hf O O O O Hf Hf Hf O O O O O O O O In O O O In V In O O In O In In V O O", "tags": "0101110100101101000010010111110001110000000001010000111101111101111110002112122122111122222122111122112112122111211221212211211212222112112212211111111111111111111111", "positions_angstrom": [[8.918, 8.432, 8.672], [5.25, 0.823, 17.114], [9.775, 1.052, 7.438], [7.414, 7.471, 10.712], [8.074, 1.682, 10.694], [5.725, 0.338, 11.369], [4.837, 8.443, 8.27], [10.223, 0.09, 18.888], [6.283, 1.078, 8.886], [0.777, 1.049, 6.851], [6.563, 10.329, 16.979], [5.702, 6.305, 5.842], [3.405, 10.204, 12.561], [4.909, 6.626, 10.247], [7.134, 6.383, 6.714], [9.916, 8.911, 12.883], [3.78, 4.45, 5.587], [2.109, 9.531, 5.726], [1.842, 8.138, 6.567], [5.511, 2.351, 8.24], [9.493, 10.171, 13.808], [2.535, 3.349, 7.54], [4.111, 5.93, 6.237], [6.584, 4.102, 12.199], [6.579, 3.515, 8.017], [9.409, 9.013, 11.293], [0.506, 1.455, 10.227], [6.136, 5.67, 12.212], [8.707, 3.169, 10.653], [8.918, 7.896, 10.229], [4.159, 5.885, 7.861], [8.142, 3.76, 7.739], [2.794, 3.078, 9.11], [1.789, 10.376, 12.752], [5.338, 3.03, 14.891], [8.631, 6.624, 19.75], [8.94, 2.442, 7.139], [2.239, 0.499, 6.424], [9.228, 8.556, 7.081], [8.087, 7.658, 6.312], [5.133, 6.892, 8.704], [8.111, 5.044, 6.714], [3.501, 2.99, 6.276], [4.367, 2.756, 9.309], [4.866, 2.257, 6.766], [1.079, 8.921, 12.782], [2.849, 6.98, 5.918], [7.234, 6.589, 15.778], [3.508, 9.333, 8.599], [3.264, 0.193, 7.705], [6.653, 6.576, 8.256], [2.259, 8.384, 8.136], [9.922, 6.612, 10.317], [1.74, 0.659, 14.165], [4.016, 3.948, 15.124], [4.544, 9.726, 11.541], [0.204, 7.961, 6.624], [2.328, 4.383, 9.962], [6.041, 3.024, 11.059], [6.304, 9.368, 15.71], [5.287, 8.354, 12.059], [9.412, 7.474, 13.416], [8.663, 4.085, 9.25], [6.453, 1.494, 10.542], [3.663, 9.629, 10.165], [10.345, 2.949, 10.766], [6.009, 7.049, 11.371], [1.892, 1.824, 9.524], [9.37, 5.168, 16.258], [9.102, 10.183, 6.829], [2.8, 1.732, 5.493], [9.939, 0.973, 9.058], [10.36, 8.015, 24.08], [5.145, 10.428, 20.84], [8.691, 5.246, 20.667], [6.859, 2.767, 24.082], [1.691, 2.535, 20.537], [1.612, 4.061, 24.454], [3.36, 1.292, 22.693], [3.505, 7.444, 19.02], [10.358, 9.267, 22.496], [3.36, 2.766, 24.08], [4.936, 1.174, 19.116], [10.328, 9.123, 20.356], [8.606, 10.339, 20.873], [1.602, 6.515, 19.167], [8.61, 1.622, 24.507], [3.36, 6.543, 22.695], [6.861, 6.542, 22.694], [8.608, 9.31, 24.454], [8.61, 5.43, 22.982], [6.132, 4.368, 18.804], [10.36, 6.545, 22.691], [1.608, 1.62, 24.505], [1.626, 0.995, 18.952], [5.386, 7.885, 20.509], [6.931, 1.647, 19.233], [0.035, 3.748, 20.281], [3.36, 8.016, 24.082], [5.109, 1.62, 24.506], [1.548, 10.368, 20.771], [1.617, 5.167, 20.843], [10.359, 1.293, 22.694], [8.031, 0.494, 16.916], [6.225, 3.5, 13.598], [5.11, 6.87, 24.506], [7.216, 4.893, 17.076], [6.859, 9.266, 22.498], [10.359, 4.017, 22.5], [8.37, 7.894, 20.72], [6.872, 9.291, 20.408], [8.836, 1.624, 18.411], [6.861, 8.015, 24.081], [4.969, 5.18, 20.916], [8.861, 2.624, 20.446], [5.105, 4.061, 24.455], [8.606, 4.062, 24.456], [10.05, 7.243, 19.187], [6.86, 1.293, 22.695], [3.396, 2.455, 18.549], [8.612, 6.87, 24.507], [5.11, 0.18, 22.982], [3.364, 8.794, 15.998], [0.33, 4.909, 18.617], [3.359, 4.016, 22.496], [3.352, 3.715, 20.41], [6.954, 3.41, 20.356], [1.608, 0.18, 22.979], [1.402, 3.972, 16.421], [5.109, 5.43, 22.982], [5.109, 9.31, 24.455], [8.608, 0.181, 22.981], [6.859, 4.015, 22.498], [3.39, 10.363, 18.998], [3.376, 8.918, 20.402], [1.608, 9.311, 24.452], [7.402, 6.531, 18.69], [0.25, 2.526, 18.533], [3.36, 9.265, 22.497], [10.36, 2.766, 24.082], [5.174, 6.271, 19.265], [1.609, 5.431, 22.982], [1.608, 6.87, 24.507], [1.723, 0.532, 16.848], [8.506, 3.636, 18.042], [4.866, 1.519, 14.602], [1.839, 6.661, 16.926], [0.951, 0.644, 11.528], [6.458, 9.539, 18.437], [0.209, 8.613, 15.896], [0.514, 5.063, 10.141], [6.357, 3.418, 16.11], [1.587, 7.864, 20.717], [5.045, 2.597, 20.636], [3.452, 4.278, 16.996], [10.365, 3.837, 17.009], [0.022, 0.441, 15.45], [5.089, 5.974, 17.133], [9.835, 2.289, 16.285], [5.369, 7.655, 16.05], [3.262, 5.052, 18.874], [9.181, 7.111, 15.379], [3.488, 0.483, 15.668], [1.741, 8.317, 16.746], [1.434, 8.726, 18.334], [8.21, 4.112, 11.85]]}, "structure_after_r2SCAN": {"cell_angstrom": [10.5, 10.5, 30.0], "elements": "O O Si O O O O O O O Si O O O Si Si O O Si Si O O Si Si O O Si O Si Si O Si Si Si Si Si O Si Si O Si O Si O O O O O Si O O O O O O Si O O O O O O O Si O O Si O O O O O Hf O O Hf O O O O O Hf Hf Hf O Hf O O O O Hf O O O Hf O O Hf Hf O O O O O O O Hf O O O Hf Hf Hf O O O O O O O O Hf O O O Hf Hf Hf O Hf O Hf O O Hf O O O O Hf Hf Hf O O O O O O O O In O O O In V In O O In O In In V O O", "tags": "0101110100101101000010010111110001110000000001010000111101111101111110002112122122111122222122111122112112122111211221212211211212222112112212211111111111111111111111", "positions_angstrom": [[8.918, 8.432, 8.672], [5.018, 0.73, 17.003], [9.775, 1.052, 7.438], [7.393, 7.433, 10.672], [8.073, 1.65, 10.7], [5.682, 0.351, 11.37], [4.837, 8.443, 8.27], [9.995, -0.132, 18.773], [6.283, 1.078, 8.886], [0.777, 1.049, 6.851], [6.344, 10.255, 16.87], [5.702, 6.305, 5.842], [3.35, 10.139, 12.56], [4.9, 6.617, 10.239], [7.134, 6.383, 6.714], [9.874, 8.771, 12.844], [3.78, 4.45, 5.587], [2.109, 9.531, 5.726], [1.842, 8.138, 6.567], [5.511, 2.351, 8.24], [9.371, 10.01, 13.734], [2.535, 3.349, 7.54], [4.111, 5.93, 6.237], [6.552, 4.085, 12.187], [6.579, 3.515, 8.017], [9.396, 8.947, 11.255], [0.5, 1.44, 10.235], [6.135, 5.659, 12.197], [8.677, 3.152, 10.654], [8.902, 7.841, 10.206], [4.159, 5.885, 7.861], [8.142, 3.76, 7.739], [2.794, 3.078, 9.11], [1.725, 10.291, 12.739], [4.988, 3.222, 14.754], [8.39, 6.5, 19.623], [8.94, 2.442, 7.139], [2.239, 0.499, 6.424], [9.228, 8.556, 7.081], [8.087, 7.658, 6.312], [5.133, 6.892, 8.704], [8.111, 5.044, 6.714], [3.501, 2.99, 6.276], [4.367, 2.756, 9.309], [4.866, 2.257, 6.766], [1.036, 8.826, 12.723], [2.849, 6.98, 5.918], [7.085, 6.482, 15.65], [3.508, 9.333, 8.599], [3.264, 0.193, 7.705], [6.653, 6.576, 8.256], [2.259, 8.384, 8.136], [9.914, 6.565, 10.158], [1.583, 0.56, 14.13], [3.87, 4.405, 14.732], [4.516, 9.72, 11.552], [0.204, 7.961, 6.624], [2.334, 4.386, 9.956], [6.073, 3.034, 10.981], [6.112, 9.363, 15.54], [5.282, 8.352, 12.032], [9.402, 7.298, 13.309], [8.663, 4.085, 9.25], [6.452, 1.478, 10.544], [3.655, 9.635, 10.156], [10.324, 2.928, 10.779], [5.998, 7.038, 11.368], [1.878, 1.836, 9.527], [9.162, 5.003, 16.141], [9.102, 10.183, 6.829], [2.8, 1.732, 5.493], [9.939, 0.973, 9.058], [10.087, 7.872, 23.963], [4.879, 10.25, 20.731], [8.448, 5.141, 20.548], [6.586, 2.624, 23.965], [1.351, 2.4, 20.487], [1.34, 3.917, 24.337], [3.087, 1.149, 22.575], [3.219, 7.211, 18.986], [10.085, 9.124, 22.379], [3.087, 2.623, 23.963], [4.634, 0.987, 19.04], [10.075, 8.949, 20.258], [8.324, 10.239, 20.711], [1.337, 6.317, 19.062], [8.337, 1.478, 24.389], [3.087, 6.4, 22.577], [6.588, 6.399, 22.577], [8.335, 9.167, 24.337], [8.337, 5.287, 22.864], [5.986, 4.261, 18.731], [10.088, 6.401, 22.573], [1.336, 1.476, 24.387], [1.4, 0.848, 18.896], [5.163, 7.716, 20.371], [6.621, 1.489, 19.179], [-0.248, 3.609, 20.176], [3.087, 7.873, 23.964], [4.836, 1.477, 24.389], [1.299, 10.209, 20.665], [1.363, 5.026, 20.705], [10.086, 1.15, 22.576], [7.807, 0.426, 16.87], [6.076, 3.407, 13.511], [4.837, 6.727, 24.389], [7.057, 4.765, 17.001], [6.586, 9.122, 22.38], [10.086, 3.874, 22.383], [8.13, 7.771, 20.597], [6.612, 9.148, 20.291], [8.558, 1.404, 18.506], [6.588, 7.872, 23.964], [4.692, 4.994, 20.786], [8.554, 2.525, 20.35], [4.832, 3.918, 24.338], [8.333, 3.919, 24.339], [9.815, 7.092, 19.06], [6.587, 1.15, 22.577], [3.043, 2.151, 18.612], [8.339, 6.726, 24.389], [4.837, 0.036, 22.864], [3.182, 8.723, 15.894], [0.068, 4.726, 18.488], [3.086, 3.873, 22.379], [3.051, 3.537, 20.255], [6.601, 3.247, 20.312], [1.335, 0.037, 22.862], [1.22, 3.801, 16.316], [4.836, 5.287, 22.865], [4.836, 9.167, 24.337], [8.335, 0.038, 22.864], [6.586, 3.872, 22.381], [3.139, 10.104, 18.868], [3.124, 8.727, 20.312], [1.335, 9.168, 24.335], [7.19, 6.42, 18.537], [-0.045, 2.327, 18.417], [3.087, 9.122, 22.38], [10.087, 2.623, 23.965], [4.934, 6.102, 19.16], [1.336, 5.287, 22.865], [1.335, 6.727, 24.389], [1.472, 0.331, 16.796], [8.278, 3.354, 17.788], [4.298, 1.786, 14.575], [1.721, 6.478, 16.736], [0.927, 0.581, 11.495], [6.197, 9.383, 18.278], [0.058, 8.446, 15.746], [0.539, 5.038, 10.325], [5.942, 3.475, 16.032], [1.301, 7.714, 20.587], [4.741, 2.423, 20.555], [3.094, 4.77, 16.56], [10.15, 3.605, 16.868], [-0.161, 0.277, 15.401], [4.878, 5.988, 17.039], [9.726, 2.183, 15.975], [5.293, 7.614, 15.945], [3.036, 4.816, 18.655], [9.06, 6.916, 15.277], [3.258, 0.457, 15.689], [1.592, 8.181, 16.594], [1.223, 8.508, 18.157], [8.191, 4.078, 11.87]]}, "run_times": ["melt and quench of 2 cells with the learned potential PET-MAD, 64 runs (166 atoms): 2,128 to 5,548 s each on 4 vCPUs (AMD EPYC, Intel Xeon).", "r²SCAN relaxation, 127 runs (166 atoms): 118 to 1,987 s each on 16 vCPUs (AMD EPYC, Intel Xeon).", "HSE06 single point, 4 runs (166 atoms): 522 to 996 s each on 16 vCPUs (AMD EPYC, Intel Xeon)."]}